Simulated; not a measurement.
{"formula": "TaV6Mo2", "space_group": "C2/m", "property": "plasma frequency and Fermi velocity", "method": {"name": "r²SCAN", "program": "The DFT code and BoltzTraP2 26.3.1", "known_error": "In our tests on 28 metals, its plasma frequencies missed the measured ones by 13% in the median and were mostly too high, most of all in the magnets Fe and FeSn, at 1.7 and 2.6 times the measured."}, "notes": ["BoltzTraP2 interpolated the bands from 3310 irreducible k-points. The sums over the Fermi surface are at 300 K, without spin–orbit coupling. The plasma frequency is Drude's, unscreened. All electrons are taken to have one mean free path λ, which isn't calculated. Correlations that make electrons heavier are left out.", "These are the figures of the magnetic order that is given, and can change much with that order."], "caution": "The crystal's structure or ground state is in some doubt; see the notes after the results.", "structure": {"cell": {"a": 9.67, "b": 3.067, "c": 9.181, "beta": 108.41}, "sites": [["Ta", "2a", 0, 0, 0], ["V", "4i", 0.0085, 0, 0.3393], ["V", "4i", 0.3296, 0, 0.1198], ["V", "4i", 0.3373, 0, 0.4429], ["Mo", "4i", 0.3256, 0, 0.7682]], "relaxed_in": "r²SCAN", "starting_structure": "a calculated one from the Alexandria database"}, "values": {"plasma_frequency_eV": 5.05, "rms_fermi_velocity_1e5_m_per_s": 3.44, "resistivity_times_mean_free_path_1e-16_ohm_m2": 7.22, "lowest_plasma_frequency_eV": 4.06, "highest_plasma_frequency_eV": 6.38, "resistivity_times_mean_free_path_along_best_axis_1e-16_ohm_m2": 4.54, "resistivity_times_mean_free_path_along_worst_axis_1e-16_ohm_m2": 10.8, "spin_polarisation_of_current_percent": 8}, "ground_state": {"method": "r²SCAN", "program": "dft", "energy_above_hull_meV_per_atom": 57, "magnetic_order": "ferromagnetic", "kind_of_order_is_decided_in_this_method": false}, "notes_on_the_results": {"notes": ["The plasma frequency is 6.38 eV along b, 4.40 at 17° from [101] and 4.06 at 14° from [10−1], with a root mean square of 5.05.", "The resistivity times λ is 4.54 × 10⁻¹⁶ Ω m² along b, 9.81 at 14° from the normal to the ab plane and 10.8 at 14° from a, with a harmonic mean of 7.22.", "The mean plasma frequency is 3.71 eV for the majority spin and 3.43 eV for the minority spin, which add in squares. In these sums the two spins have 0.55 and 0.63 states per eV and atom, with root-mean-square velocities of 3.70 and 3.19 × 10⁵ m/s. With one relaxation time, the current's spin polarisation is 8%, in favour of the majority spin.", "The remaining notes are on the crystal's structure and ground state.", "The magnetic order is undecided, since the lowest states are too close to rank with confidence. DFT often gives a metal weak moments that the real one lacks, so this one's may not be real."]}, "run_times": {"this_property": ["r²SCAN single point with band energies, 12 runs (9 atoms, 800 k-points, spin-polarised): from 23 s (bands at 157 k-points) to 60 s (bands at 601 k-points) on 16 vCPUs (AMD EPYC), summing to 8.6 min.", "BoltzTraP2, band interpolation and Boltzmann transport, 3 runs (9 atoms, 24 bands): from 6 s (157 irreducible k-points) to 19 s (1,202 irreducible k-points) on 4 vCPUs (AMD EPYC), summing to 31 s.", "BoltzTraP2, band interpolation and Boltzmann transport (9 atoms, 24 bands, 3,310 irreducible k-points): 79 s on 32 vCPUs (AMD EPYC).", "Together these used 3.0 vCPU-hours."]}}